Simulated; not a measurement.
{"formula": "La2NiMnO6", "space_group": "R-3", "property": "quasiparticle band gap", "method": {"name": "G₀W₀ from r²SCAN, without phonons or spin–orbit coupling, but for the values that name the coupling", "program": "VASP 6.6.1", "known_error": "In our tests on 16 magnetic insulators of 3d metals, G₀W₀ from r²SCAN missed the measured gap, mostly an optical one, by 0.35 eV on average and by 1.1 at worst, and was usually too narrow."}, "notes": ["The least direct gap is taken within one spin.", "Excitations within a partly filled d shell can absorb light far below this gap.", "VASP gives the quasiparticle levels, in the ground state's magnetic order, and our own scripts extrapolate them in k-points and basis and interpolate them between k-points.", "Coordinates of k are in the reciprocal axes of the conventional cell.", "The remaining notes are on the crystal's structure and ground state.", "r²SCAN+U can choose the wrong magnetic order, or give one to a crystal that really has none."], "caution": "Some of these results are doubtful; see the notes after them.", "values": {"band_gap_eV": 2.72, "gap_type": "indirect", "valence_top_at": "zone-boundary point k = (0.5, 0, 0.5)", "conduction_bottom_at": "zone-boundary point k = (0, 0.5, 1)", "least_direct_gap_eV": 3.22, "least_direct_gap_at": "zone-boundary point k = (0, 0.5, 1)", "numerical_error_eV": 0.08, "band_gap_with_spin_orbit_eV": 2.72, "band_gap_in_r²SCAN_eV": 1.71, "distance_between_the_two_spins'_valence_tops_eV": 0.05, "distance_between_the_two_spins'_conduction_bottoms_eV": 0.45, "quasiparticle_weight_at_valence_top": 0.71, "quasiparticle_weight_at_conduction_bottom": 0.71}, "measured": ["Measured on La2NiMnO6 (monoclinic B-site ordered double perovskite, P21/c): band gap 1.42 eV (ceramic, UV-visible absorption).", "Measured on La2MnNiO6 (P21/c): band gap 1.4 eV."], "structure": {"cell": {"a": 5.521, "c": 13.227}, "sites": [["La", "6c", 0, 0, 0.2501], ["Ni", "3a", 0, 0, 0], ["Mn", "3b", 0, 0, 0.5], ["O", "18f", 0.0127, 0.4463, 0.2483]], "relaxed_in": "r²SCAN+U (U = 2.4 eV on Ni and 1.7 eV on Mn)", "starting_structure": "a calculated one from the Open Quantum Materials Database"}, "ground_state": {"method": "r²SCAN+U", "program": "our DFT code", "energy_above_hull_meV_per_atom": 0, "band_gap_eV": 1.83, "magnetic_order": "ferromagnetic"}, "notes_on_the_results": {"notes": ["The d orbitals of Mn and Ni are filled as in the ground state, but neither r²SCAN nor G₀W₀ has a U.", "Both edges belong to the majority spin.", "The valence top of the majority spin lies 0.05 eV above the other spin's, and the conduction bottom of the majority spin lies 0.45 eV below the other spin's. So either spin may have the valence top, whichever is named here. The two bottoms lie 1.02 eV apart in r²SCAN+U and 0.21 eV apart in r²SCAN.", "By their charge within the atoms' spheres, the states at the top are 50% O p and 38% Ni d, and those at the bottom 57% Mn d and 20% O p. Those at the other spin's bottom are 49% Ni d and 39% Mn d. In these runs r²SCAN's own gap is 1.71 eV. The electrons' permittivity ε∞, in the RPA on r²SCAN's orbitals, is 6.8 on the finest mesh, and 7.6 on the one before. The quasiparticles' weights Z are 0.71 at the top and 0.71 at the bottom.", "Convergence: meshes of 8 and 16 k-points, with the screening and the empty bands cut off at 100 eV, put the two edge states 2.83 eV apart. Extrapolating the mesh changes that by +0.02 eV, and extrapolating the basis by −0.12 eV. These steps are numerical, and only their sum is G₀W₀'s gap. The basis's effect was found on a coarse mesh, with cutoffs of up to 400 eV, and carried to these states by a fit on their orbitals. The gap's numerical error is about ±0.08 eV, mostly from the basis. The error of the conduction bottoms' distance is about ±0.07 eV.", "With spin–orbit coupling and the spins along c, the gap is 2.72 eV and the two spins' conduction bottoms lie 0.46 eV apart. The shifts are those of like states in PBEsol+U, at the edges' k-points and others near them in energy. They are found in a fixed potential, so any reordering of the d orbitals is left out. Self-consistent r²SCAN+U was tried first, but didn't finish, or didn't reach this state or find its like levels."]}, "run_times": {"this_property": ["VASP, G₀W₀@r²SCAN quasiparticle energies with ground states in r²SCAN+U and r²SCAN, 4 runs (10 atoms, spin-polarised): from 2.1 min (4 k-points, 304 bands, 100 eV screening cutoff) to 11 min (4 k-points, 1,152 bands, 260 eV screening cutoff) on 16 vCPUs, summing to 20 min.", "VASP, G₀W₀@r²SCAN quasiparticle energies with ground states in r²SCAN+U and r²SCAN (10 atoms, 4 k-points, 2,176 bands, 400 eV screening cutoff, spin-polarised): 30 min on 32 vCPUs (AMD EPYC).", "VASP, r²SCAN+U band energies with and without spin–orbit coupling, including ground states in r²SCAN+U and r²SCAN, with its SCF unconverged (10 atoms, 4 k-points, spin-polarised): 12 min on 16 vCPUs (AMD EPYC).", "VASP, PBEsol+U band energies with and without spin–orbit coupling, including ground states in r²SCAN+U, r²SCAN and PBEsol+U (10 atoms, 4 k-points, spin-polarised): 2.2 min on 16 vCPUs (AMD EPYC).", "Together these used 25 vCPU-hours."]}}